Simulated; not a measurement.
{"formula": "Ho6OsO12", "space_group": "R-3", "property": "altermagnetism and spin splitting", "method": {"name": "r²SCAN", "program": "our DFT code", "known_error": "Its classing of a given order agreed with a second analysis for all 137 antiferromagnets in our tests, so it is as sure as the calculated order and structure."}, "notes": ["These values belong to the calculated collinear order, which may well not be the real one, and another order would have others.", "The class leaves out the moments of the 4f electrons that are held in the core, and so holds only while those have no order of their own.", "The values leave out spin–orbit coupling.", "The remaining notes are on the crystal's structure and ground state.", "Ho is calculated as trivalent, with its 4f electrons held in the core, so their moment and levels are left out. Its PAW file is pslibrary's, regenerated with an added f projector that was set by agreement with VASP.", "The ground state's values with spin–orbit coupling are our DFT code's without it, plus the changes that VASP finds in r²SCAN, since our DFT code can't add it with our PAW files that hold 4f electrons in the core.", "The magnetic orders were compared without spin–orbit coupling, which is strong on Os, and can change which is lowest.", "r²SCAN can choose the wrong magnetic order, or give one to a crystal that really has none."], "caution": "The crystal's structure or ground state is in some doubt; see the notes after the results.", "structure": {"cell": {"a": 9.696, "c": 9.242}, "sites": [["Ho", "18f", 0.0422, 0.2547, 0.6436], ["Os", "3a", 0, 0, 0], ["O", "18f", 0.0328, 0.2232, 0.4003], ["O", "18f", 0.0391, 0.1855, 0.8886]], "relaxed_in": "r²SCAN", "starting_structure": "a calculated one from the Alexandria database"}, "values": {"is_altermagnet_without_4f_moments": false, "largest_spin_moment_within_a_sphere_without_4f_moments_μB": 0.9}, "ground_state": {"method": "r²SCAN", "program": "our DFT code", "energy_above_hull_meV_per_atom": 0, "magnetic_order_without_4f_moments": "antiferromagnetic", "kind_of_order_is_decided_in_this_method": false}, "notes_on_the_results": {"notes": ["In the calculated order, spins are opposed in 1/3 of the Os–Os pairs at 6.39 Å and in 2/3 at 8.32 Å. The real crystal's pattern can be another.", "It isn't an altermagnet, since a translation takes one spin's atoms to the other's, which makes the two spins' bands the same at every k-point. None of the orders that were searched is one.", "The remaining notes are on the crystal's structure and ground state.", "The magnetic order is undecided, since the lowest states are too close to rank with confidence.", "A distortion to a lower symmetry strains the crystal by up to 0.8% and shifts atoms by up to 0.04 Å, which is averaged out in the structure that is given.", "The ground state's band edges weren't searched for again with spin–orbit coupling, so its gap with that may be too wide.", "Without a U, the gap in r²SCAN of a compound with moments on an open d shell can be several times too narrow."]}}